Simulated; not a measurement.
{"formula": "AcHg2F8", "space_group": "I422", "property": "band gap", "method": {"name": "HSE06, without phonons or spin–orbit coupling", "program": "dft", "known_error": "In our tests HSE06 and r²SCAN disagreed on which magnets are half-metals, as on Co₂MnSi and Co₂FeSi, and we have no test of one spin's gap against measurement."}, "notes": ["HSE06 exaggerates a metal's splitting of the spins, and can make a half-metal of one that really has no such gap, or no moments.", "The calculation keeps the crystal's symmetry, so it could miss a gap that needs orbitals or charges to order, or atoms to pair.", "The remaining notes are on the crystal's structure and ground state.", "Without a U, r²SCAN can turn an insulating oxide or halide with moments into a metal.", "r²SCAN can give a metal moments that are too large, or that the real one lacks, and can choose the wrong order."], "caution": "The crystal's structure or ground state is in some doubt; see the notes after the results.", "values": {"band_gap_eV": 0.0, "gap_of_one_spin_eV": 4.9, "sizes_of_the_largest_moments_within_atomic_spheres_μB": {"Hg": 0.17}}, "structure": {"cell": {"a": 5.696, "c": 11.82}, "sites": [["Hg", "4d", 0, 0.5, 0.25], ["Ac", "2a", 0, 0, 0], ["F", "16k", 0.1908, 0.2876, 0.868]], "relaxed_in": "r²SCAN", "starting_structure": "a calculated one from the Alexandria database"}, "ground_state": {"method": "r²SCAN", "program": "dft", "energy_above_hull_meV_per_atom": 112, "band_gap_eV": 0.0, "band_gap_with_spin_orbit_eV": 0.0, "magnetic_order": "ferromagnetic", "kind_of_order_is_decided_in_this_method": false}, "notes_on_the_results": {"notes": ["It is a half-metal in HSE06: the majority spin has a gap of 4.90 eV, with the Fermi level about 1.0 eV above the gap's lower edge.", "In r²SCAN it is a half-metal too.", "The remaining notes are on the crystal's structure and ground state.", "The magnetic order is undecided, since the lowest states are too close to rank with confidence.", "The ground state's Fermi level lies less than 0.1 eV below a gap of about 3.0 eV, with 1 hole between them for every 11 atoms."]}, "run_times": {"this_property": ["HSE06 single point with band energies (11 atoms, 75 k-points, bands at 7 k-points, spin-polarised): 2.5 min on 32 vCPUs (Intel Xeon)."]}}